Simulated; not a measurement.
{"pair": "Zn–I", "atomic_numbers": [30, 53], "series": ["Short-range repulsion between Zn and another atom", "Short-range repulsion between I and another atom"], "about": "The energy of two neutral atoms as they're pushed together, over that of the separate atoms in the same method. It sets how an ion scatters and slows in plasma etching, sputtering and implantation. Each value is that of the lowest electronic state found with the nuclei at rest. A real collision can be too fast to stay in that state, and can eject electrons, and in a solid the neighbours change the last few eV.", "method": "All-electron calculations in PySCF, spin-unrestricted, with scalar relativity (spin-free X2C), Gaussian nuclei, density fitting and no spin–orbit coupling. The basis is Dyall's uncontracted all-electron triple-zeta one, to which we added even-tempered diffuse functions, and d and f functions in its gaps. It has no counterpoise correction. Of the functionals, r²SCAN is the main one, and only ωB97M-V has a term for dispersion.", "search": "At each distance r²SCAN searched the spins and the numbers of filled σ, π, δ and φ orbitals, in the like double-zeta basis, with real orbitals and the symmetry C2v. It moved one electron at a time, tried the neighbouring distances' configurations and orbitals, and tried opposite spins on the two atoms. The other methods ranked up to twelve of its configurations within 2 eV of its lowest, in that basis. Its own lowest few and each of theirs were then run in the triple-zeta basis, where each method gives its lowest. They all start from r²SCAN's orbitals, so they can miss a state that it puts higher or lacks, as where Hartree–Fock would part the two spins further, or slide into another of the same symmetry. No solution's stability was tested, so one may be a saddle point, and too high. For each free atom, up to eight within 2 eV were run in every method. A d-block atom was also run from every high-spin filling of its s and d orbitals, and of their hybrids. Under about 100 eV, Hartree–Fock then made a like search of its own for the pair, and gives the lower of its two results. MP2 and CCSD(T) weren't run on that search's states.", "correlated_methods": "CCSD(T) is unrestricted MP2 in the triple-zeta basis, plus the difference between CCSD(T) and MP2 in the double-zeta one, without its highest empty orbitals. For the pair it's the lowest over the configurations that are lowest in r²SCAN, ωB97M-V or MP2. A run with an amplitude over 0.6 has broken down, and isn't counted, for the pair or for an atom. CCSD(T) also needs the same Hartree–Fock determinant in both bases. So under 100 eV it isn't given where a jump in the difference between their MP2 correlation energies suggests otherwise, as at about 0.2% of points. MP2 and CCSD(T) correlate the outer 29 of the 83 electrons, and are given only at distances where a gap still lies between those and the rest. In MP2 tests of four heavy pairs that freeze shallow shells, that raised the repulsion by up to 4% at 20 to 110 eV, and by up to 16% at a few eV.", "formulas": "ZBL, Kr–C and Molière aren't calculations of this pair. They're the general screened Coulomb formulas that simulators of sputtering and implantation use, with the last two on Firsov's screening length, as in SDTrimSP's manual (Mutzke et al., report IPP 2019-02).", "numerical_checks": "A sample of 89 pairs was searched again, about twice as widely. Atoms with open d shells are the hardest to search, and there is one such atom in 39 of those pairs, and two in 14. Of the sample's 1845 distances, the second search was over 0.05 eV lower at 5 (at worst by 0.08 eV, for Mg–La at 2.2 Å, or 4% of its energy of 2.11 eV), and the first at 4 (at worst by 0.12 eV, for Br–Zr at 2 Å, or 7.1% of its energy of -1.67 eV). At 24 test geometries of 12 pairs, a much finer grid, exact integrals on the same density, and dropping fewer nearly dependent functions each moved r²SCAN's repulsion by at most 0.004 eV, and at most 0.7%.", "lab_check": "This sort of pair hasn't been checked against measurements, which we have only for pairs of noble gases. Pairs of noble gases missed our check against 26 curves of 14 pairs, which were fitted to the scattering of fast beams between 1954 and 1974, and mostly come from one review (Leonas, Sov. Phys. Usp. 15, 266 (1973)). At the middles of those curves, from 0.4 to 78 eV, r²SCAN's closest approach is off by a mean 5.4% (the mark was 5%, the signed mean is +3.7% and the worst 13%), CCSD(T)'s by 5.4% and the ZBL formula's by 9.7%. In its changes between pairs, of a mean 0.61 Å, r²SCAN is off by 21% (the mark was a third), with the right sign in 219 of the 222 over 0.1 Å.", "free_atoms_in_r²SCAN": {"Zn": {"spin": 0, "highest_filled_level_eV": -6.22}, "I": {"spin": 1, "highest_filled_level_eV": -7.0}}, "energies_eV": [{"distance_Å": 0.3, "r²SCAN": 9601.3, "LDA": 9576.6, "PBE0": 9595.7, "ωB97M-V": 9601.4, "Hartree–Fock": 9613.6, "ZBL": 9884.5, "Kr–C": 9447.9, "Molière": 9990.7}, {"distance_Å": 0.35, "r²SCAN": 6462.3, "LDA": 6441.4, "PBE0": 6458.0, "ωB97M-V": 6463.1, "Hartree–Fock": 6474.0, "ZBL": 6632.4, "Kr–C": 6336.3, "Molière": 7004.3}, {"distance_Å": 0.4, "r²SCAN": 4552.9, "LDA": 4536.2, "PBE0": 4550.5, "ωB97M-V": 4554.6, "Hartree–Fock": 4565.4, "ZBL": 4605.4, "Kr–C": 4387.1, "Molière": 5065.1}, {"distance_Å": 0.45, "r²SCAN": 3220.1, "LDA": 3207.6, "PBE0": 3217.8, "ωB97M-V": 3221.5, "Hartree–Fock": 3227.0, "ZBL": 3286.9, "Kr–C": 3116.6, "Molière": 3744.5}, {"distance_Å": 0.5, "r²SCAN": 2300.2, "LDA": 2290.3, "PBE0": 2298.5, "ωB97M-V": 2301.8, "Hartree–Fock": 2305.2, "ZBL": 2398.9, "Kr–C": 2261.7, "Molière": 2813.6}, {"distance_Å": 0.6, "r²SCAN": 1267.1, "LDA": 1259.9, "PBE0": 1266.6, "ωB97M-V": 1269.0, "Hartree–Fock": 1272.9, "ZBL": 1346.3, "Kr–C": 1253.8, "Molière": 1644.1}, {"distance_Å": 0.7, "r²SCAN": 752.0, "LDA": 746.1, "PBE0": 751.9, "ωB97M-V": 753.9, "Hartree–Fock": 759.0, "MP2": 754.4, "CCSD(T)": 755.4, "ZBL": 796.3, "Kr–C": 732.7, "Molière": 991.6}, {"distance_Å": 0.8, "r²SCAN": 456.6, "LDA": 452.0, "PBE0": 456.8, "ωB97M-V": 458.4, "Hartree–Fock": 462.8, "MP2": 457.9, "CCSD(T)": 459.2, "ZBL": 489.7, "Kr–C": 445.1, "Molière": 611.2}, {"distance_Å": 0.9, "r²SCAN": 277.2, "LDA": 273.8, "PBE0": 277.6, "ωB97M-V": 278.8, "Hartree–Fock": 282.0, "MP2": 277.5, "CCSD(T)": 278.8, "ZBL": 310.5, "Kr–C": 278.3, "Molière": 382.9}, {"distance_Å": 1.0, "r²SCAN": 170.2, "LDA": 167.6, "PBE0": 170.6, "ωB97M-V": 171.6, "Hartree–Fock": 173.7, "MP2": 170.0, "CCSD(T)": 171.0, "ZBL": 201.9, "Kr–C": 177.8, "Molière": 242.9}, {"distance_Å": 1.1, "r²SCAN": 106.7, "LDA": 104.7, "PBE0": 107.1, "ωB97M-V": 107.9, "Hartree–Fock": 109.4, "MP2": 106.3, "CCSD(T)": 107.1, "ZBL": 134.1, "Kr–C": 115.4, "Molière": 155.7}, {"distance_Å": 1.2, "r²SCAN": 68.24, "LDA": 66.61, "PBE0": 68.67, "ωB97M-V": 69.25, "Hartree–Fock": 70.52, "MP2": 67.78, "CCSD(T)": 68.55, "ZBL": 90.87, "Kr–C": 75.91, "Molière": 100.6}, {"distance_Å": 1.3, "r²SCAN": 44.2, "LDA": 42.83, "PBE0": 44.61, "ωB97M-V": 45.08, "Hartree–Fock": 46.26, "MP2": 43.72, "CCSD(T)": 44.47, "ZBL": 62.66, "Kr–C": 50.4, "Molière": 65.47}, {"distance_Å": 1.4, "r²SCAN": 28.68, "LDA": 27.52, "PBE0": 29.06, "ωB97M-V": 29.45, "Hartree–Fock": 30.6, "MP2": 28.22, "CCSD(T)": 28.96, "ZBL": 43.9, "Kr–C": 33.72, "Molière": 42.86}, {"distance_Å": 1.5, "r²SCAN": 18.42, "LDA": 17.41, "PBE0": 18.76, "ωB97M-V": 19.09, "Hartree–Fock": 20.18, "MP2": 17.99, "CCSD(T)": 18.7, "ZBL": 31.22, "Kr–C": 22.71, "Molière": 28.2}, {"distance_Å": 1.6, "r²SCAN": 11.52, "LDA": 10.66, "PBE0": 11.84, "ωB97M-V": 12.12, "Hartree–Fock": 13.12, "MP2": 11.16, "CCSD(T)": 11.82, "ZBL": 22.5, "Kr–C": 15.37, "Molière": 18.64}, {"distance_Å": 1.8, "r²SCAN": 3.741, "LDA": 3.129, "PBE0": 3.994, "ωB97M-V": 4.212, "Hartree–Fock": 4.962, "MP2": 3.508, "CCSD(T)": 4.063, "ZBL": 12.11, "Kr–C": 7.137, "Molière": 8.233}, {"distance_Å": 2.0, "r²SCAN": 0.281, "LDA": -0.141, "PBE0": 0.481, "ωB97M-V": 0.672, "Hartree–Fock": 1.156, "MP2": 0.177, "CCSD(T)": 0.613, "ZBL": 6.776, "Kr–C": 3.358, "Molière": 3.682}, {"distance_Å": 2.2, "r²SCAN": -1.121, "LDA": -1.417, "PBE0": -0.964, "ωB97M-V": -0.778, "Hartree–Fock": -0.504, "MP2": -1.126, "CCSD(T)": -0.787, "ZBL": 3.912, "Kr–C": 1.596, "Molière": 1.664}, {"distance_Å": 2.4, "r²SCAN": -1.544, "LDA": -1.766, "PBE0": -1.422, "ωB97M-V": -1.226, "Hartree–Fock": -1.091, "MP2": -1.469, "CCSD(T)": -1.207, "ZBL": 2.312, "Kr–C": 0.765, "Molière": 0.758}], "closest_approach": {"about": "The turning point of a head-on collision with that energy in the centre-of-mass frame, by interpolating each method's energies.", "values": [{"energy_eV": 1, "distance_Å": {"r²SCAN": 1.941, "LDA": 1.908, "PBE0": 1.956, "ωB97M-V": 1.972, "Hartree–Fock": 2.013, "MP2": 1.931, "CCSD(T)": 1.966, "ZBL": 2.733, "Kr–C": 2.327, "Molière": 2.329}, "formulas'_errors_in_%_of_r²SCAN's_distance": {"ZBL": 40.8, "Kr–C": 19.9, "Molière": 20.0}, "of_the_methods_but_Hartree–Fock": {"spread_in_%_of_r²SCAN's_distance": 3.3, "against_ZBL": "all stop the atoms closer together"}}, {"energy_eV": 3, "distance_Å": {"r²SCAN": 1.831, "LDA": 1.805, "PBE0": 1.842, "ωB97M-V": 1.852, "Hartree–Fock": 1.883, "MP2": 1.822, "CCSD(T)": 1.846, "ZBL": 2.3, "Kr–C": 2.03, "Molière": 2.051}, "formulas'_errors_in_%_of_r²SCAN's_distance": {"ZBL": 25.6, "Kr–C": 10.9, "Molière": 12.0}, "of_the_methods_but_Hartree–Fock": {"spread_in_%_of_r²SCAN's_distance": 2.5, "against_ZBL": "all stop the atoms closer together"}}, {"energy_eV": 10, "distance_Å": {"r²SCAN": 1.628, "LDA": 1.612, "PBE0": 1.634, "ωB97M-V": 1.64, "Hartree–Fock": 1.66, "MP2": 1.622, "CCSD(T)": 1.635, "ZBL": 1.865, "Kr–C": 1.712, "Molière": 1.752}, "formulas'_errors_in_%_of_r²SCAN's_distance": {"ZBL": 14.5, "Kr–C": 5.1, "Molière": 7.6}, "of_the_methods_but_Hartree–Fock": {"spread_in_%_of_r²SCAN's_distance": 1.7, "against_ZBL": "all stop the atoms closer together"}}, {"energy_eV": 30, "distance_Å": {"r²SCAN": 1.39, "LDA": 1.381, "PBE0": 1.393, "ωB97M-V": 1.396, "Hartree–Fock": 1.405, "MP2": 1.386, "CCSD(T)": 1.392, "ZBL": 1.512, "Kr–C": 1.429, "Molière": 1.485}, "formulas'_errors_in_%_of_r²SCAN's_distance": {"ZBL": 8.8, "Kr–C": 2.9, "Molière": 6.9}, "of_the_methods_but_Hartree–Fock": {"spread_in_%_of_r²SCAN's_distance": 1.1, "against_ZBL": "all stop the atoms closer together"}}, {"energy_eV": 100, "distance_Å": {"r²SCAN": 1.114, "LDA": 1.11, "PBE0": 1.115, "ωB97M-V": 1.117, "Hartree–Fock": 1.12, "MP2": 1.113, "CCSD(T)": 1.115, "ZBL": 1.175, "Kr–C": 1.134, "Molière": 1.201}, "formulas'_errors_in_%_of_r²SCAN's_distance": {"ZBL": 5.4, "Kr–C": 1.8, "Molière": 7.8}, "of_the_methods_but_Hartree–Fock": {"spread_in_%_of_r²SCAN's_distance": 0.6, "against_ZBL": "all stop the atoms closer together"}}, {"energy_eV": 300, "distance_Å": {"r²SCAN": 0.884, "LDA": 0.882, "PBE0": 0.884, "ωB97M-V": 0.885, "Hartree–Fock": 0.887, "MP2": 0.884, "CCSD(T)": 0.885, "ZBL": 0.908, "Kr–C": 0.884, "Molière": 0.953}, "formulas'_errors_in_%_of_r²SCAN's_distance": {"ZBL": 2.7, "Kr–C": 0.0, "Molière": 7.8}, "of_the_methods_but_Hartree–Fock": {"spread_in_%_of_r²SCAN's_distance": 0.4, "against_ZBL": "all stop the atoms closer together"}}, {"energy_eV": 1000, "distance_Å": {"r²SCAN": 0.644, "LDA": 0.643, "PBE0": 0.644, "ωB97M-V": 0.645, "Hartree–Fock": 0.646, "ZBL": 0.656, "Kr–C": 0.641, "Molière": 0.698}, "formulas'_errors_in_%_of_r²SCAN's_distance": {"ZBL": 1.8, "Kr–C": -0.5, "Molière": 8.4}, "of_the_methods_but_Hartree–Fock": {"spread_in_%_of_r²SCAN's_distance": 0.3, "against_ZBL": "all stop the atoms closer together"}}, {"energy_eV": 3000, "distance_Å": {"r²SCAN": 0.4604, "LDA": 0.4598, "PBE0": 0.4603, "ωB97M-V": 0.4604, "Hartree–Fock": 0.4607, "ZBL": 0.4642, "Kr–C": 0.4558, "Molière": 0.4886}, "formulas'_errors_in_%_of_r²SCAN's_distance": {"ZBL": 0.8, "Kr–C": -1.0, "Molière": 6.1}, "of_the_methods_but_Hartree–Fock": {"spread_in_%_of_r²SCAN's_distance": 0.1, "against_ZBL": "all stop the atoms closer together"}}]}, "momentum_transfer_cross_section": {"about": "The classical scattering integral of 1 − cos θ over the impact area, at that energy in the centre-of-mass frame, by our own quadrature. A calculated curve counts only where it's positive, so the pair's attraction is left out. The nuclear stopping is the energy that the moving atom loses to one at rest, integrated over the impact area, and so is that area times half its loss in a head-on collision. It's for the elements' mean masses, and leaves out electronic stopping.", "values": [{"energy_eV": 100, "area_Å²": {"r²SCAN": 4.5, "LDA": 4.46, "PBE0": 4.51, "ωB97M-V": 4.52, "Hartree–Fock": 4.56, "MP2": 4.49, "CCSD(T)": 4.5, "ZBL": 5.04, "Kr–C": 4.66, "Molière": 5.15}, "formulas'_errors_in_%_of_r²SCAN's_area": {"ZBL": 12.1, "Kr–C": 3.5, "Molière": 14.5}, "nuclear_stopping": {"Zn on I": {"energy_in_the_laboratory_eV": 152, "eV_Å²": {"r²SCAN": 306.0, "ZBL": 343.0}}, "I on Zn": {"energy_in_the_laboratory_eV": 294, "eV_Å²": {"r²SCAN": 594.0, "ZBL": 666.0}}}}, {"energy_eV": 300, "area_Å²": {"r²SCAN": 2.88, "LDA": 2.86, "PBE0": 2.88, "ωB97M-V": 2.89, "Hartree–Fock": 2.9, "MP2": 2.88, "CCSD(T)": 2.88, "ZBL": 3.08, "Kr–C": 2.91, "Molière": 3.35}, "formulas'_errors_in_%_of_r²SCAN's_area": {"ZBL": 7.1, "Kr–C": 1.2, "Molière": 16.3}, "nuclear_stopping": {"Zn on I": {"energy_in_the_laboratory_eV": 455, "eV_Å²": {"r²SCAN": 587.0, "ZBL": 629.0}}, "I on Zn": {"energy_in_the_laboratory_eV": 882, "eV_Å²": {"r²SCAN": 1140.0, "ZBL": 1220.0}}}}, {"energy_eV": 1000, "area_Å²": {"r²SCAN": 1.62, "LDA": 1.61, "PBE0": 1.62, "ωB97M-V": 1.62, "Hartree–Fock": 1.63, "ZBL": 1.67, "Kr–C": 1.59, "Molière": 1.89}, "formulas'_errors_in_%_of_r²SCAN's_area": {"ZBL": 3.2, "Kr–C": -1.5, "Molière": 16.6}, "nuclear_stopping": {"Zn on I": {"energy_in_the_laboratory_eV": 1515, "eV_Å²": {"r²SCAN": 1100.0, "ZBL": 1130.0}}, "I on Zn": {"energy_in_the_laboratory_eV": 2941, "eV_Å²": {"r²SCAN": 2130.0, "ZBL": 2200.0}}}}, {"energy_eV": 3000, "area_Å²": {"r²SCAN": 0.849, "LDA": 0.846, "PBE0": 0.848, "ωB97M-V": 0.849, "Hartree–Fock": 0.85, "ZBL": 0.872, "Kr–C": 0.839, "Molière": 0.985}, "formulas'_errors_in_%_of_r²SCAN's_area": {"ZBL": 2.8, "Kr–C": -1.2, "Molière": 16.1}, "nuclear_stopping": {"Zn on I": {"energy_in_the_laboratory_eV": 4546, "eV_Å²": {"r²SCAN": 1730.0, "ZBL": 1780.0}}, "I on Zn": {"energy_in_the_laboratory_eV": 8823, "eV_Å²": {"r²SCAN": 3360.0, "ZBL": 3450.0}}}}]}, "electronic_states": {"about": "In r²SCAN. The screening is the energy as a share of the bare nuclei's repulsion. The spin is the excess of electrons with one spin over those with the other, or 2S. Where S² is well over S(S + 1), the determinant mixes several spin states, and its spin needn't be the true ground state's. Other methods' spins are given where their lowest configuration's differs. A dipole is positive if the second atom's end is. The next configuration's energy is over the lowest's, and is given only where one that was run lies within 1 eV. It has to differ in its numbers of σ, π, δ or φ electrons, or of doubly filled orbitals.", "values": [{"distance_Å": 0.3, "screening": 0.126, "electrons": "31 σ, 36 π, 12 δ, 4 φ", "spin": 1, "S²": 0.75, "highest_filled_level_eV": -2.69, "dipole_D": -1.53, "starts_tried": 10}, {"distance_Å": 0.35, "screening": 0.0988, "electrons": "31 σ, 36 π, 12 δ, 4 φ", "spin": 1, "S²": 0.75, "highest_filled_level_eV": -2.77, "dipole_D": -0.02, "starts_tried": 26}, {"distance_Å": 0.4, "screening": 0.0795, "electrons": "32 σ, 36 π, 12 δ, 3 φ", "spin": 1, "S²": 0.75, "highest_filled_level_eV": -1.16, "dipole_D": -1.42, "spin_in_other_methods": {"Hartree–Fock": 3}, "starts_tried": 25}, {"distance_Å": 0.45, "screening": 0.0633, "electrons": "32 σ, 36 π, 14 δ, 1 φ", "spin": 3, "S²": 3.76, "highest_filled_level_eV": -2.14, "dipole_D": 0.42, "next_configuration_eV": 0.13, "starts_tried": 36}, {"distance_Å": 0.5, "screening": 0.0502, "electrons": "33 σ, 36 π, 14 δ", "spin": 3, "S²": 3.75, "highest_filled_level_eV": -3.24, "dipole_D": -0.62, "next_configuration_eV": 0.76, "starts_tried": 23}, {"distance_Å": 0.6, "screening": 0.0332, "electrons": "34 σ, 36 π, 13 δ", "spin": 1, "S²": 0.75, "highest_filled_level_eV": -2.7, "dipole_D": -3.03, "next_configuration_eV": 0.61, "starts_tried": 16}, {"distance_Å": 0.7, "screening": 0.023, "electrons": "35 σ, 36 π, 12 δ", "spin": 1, "S²": 0.76, "highest_filled_level_eV": -2.17, "dipole_D": 0.64, "next_configuration_eV": 0.46, "starts_tried": 15}, {"distance_Å": 0.8, "screening": 0.016, "electrons": "35 σ, 36 π, 12 δ", "spin": 1, "S²": 0.75, "highest_filled_level_eV": -2.0, "dipole_D": 0.36, "starts_tried": 8}, {"distance_Å": 0.9, "screening": 0.0109, "electrons": "35 σ, 36 π, 12 δ", "spin": 1, "S²": 0.75, "highest_filled_level_eV": -2.24, "dipole_D": 0.69, "starts_tried": 8}, {"distance_Å": 1.0, "screening": 0.00743, "electrons": "35 σ, 36 π, 12 δ", "spin": 1, "S²": 0.75, "highest_filled_level_eV": -2.6, "dipole_D": 1.33, "starts_tried": 6}, {"distance_Å": 1.1, "screening": 0.00513, "electrons": "35 σ, 36 π, 12 δ", "spin": 1, "S²": 0.75, "highest_filled_level_eV": -3.0, "dipole_D": 1.56, "starts_tried": 6}, {"distance_Å": 1.2, "screening": 0.00358, "electrons": "35 σ, 36 π, 12 δ", "spin": 1, "S²": 0.75, "highest_filled_level_eV": -3.38, "dipole_D": 1.5, "starts_tried": 6}, {"distance_Å": 1.3, "screening": 0.00251, "electrons": "35 σ, 36 π, 12 δ", "spin": 1, "S²": 0.75, "highest_filled_level_eV": -3.71, "dipole_D": 1.34, "starts_tried": 6}, {"distance_Å": 1.4, "screening": 0.00175, "electrons": "35 σ, 36 π, 12 δ", "spin": 1, "S²": 0.75, "highest_filled_level_eV": -3.99, "dipole_D": 1.17, "starts_tried": 6}, {"distance_Å": 1.5, "screening": 0.00121, "electrons": "35 σ, 36 π, 12 δ", "spin": 1, "S²": 0.75, "highest_filled_level_eV": -4.22, "dipole_D": 0.98, "starts_tried": 6}, {"distance_Å": 1.6, "screening": 0.000805, "electrons": "35 σ, 36 π, 12 δ", "spin": 1, "S²": 0.75, "highest_filled_level_eV": -4.42, "dipole_D": 0.79, "starts_tried": 6}, {"distance_Å": 1.8, "screening": 0.000294, "electrons": "35 σ, 36 π, 12 δ", "spin": 1, "S²": 0.75, "highest_filled_level_eV": -4.77, "dipole_D": 0.34, "starts_tried": 6}, {"distance_Å": 2.0, "screening": 2.46e-05, "electrons": "35 σ, 36 π, 12 δ", "spin": 1, "S²": 0.75, "highest_filled_level_eV": -5.1, "dipole_D": -0.26, "starts_tried": 6}, {"distance_Å": 2.2, "screening": -0.000108, "electrons": "35 σ, 36 π, 12 δ", "spin": 1, "S²": 0.75, "highest_filled_level_eV": -5.42, "dipole_D": -0.99, "starts_tried": 6}, {"distance_Å": 2.4, "screening": -0.000162, "electrons": "35 σ, 36 π, 12 δ", "spin": 1, "S²": 0.76, "highest_filled_level_eV": -5.73, "dipole_D": -1.76, "starts_tried": 6}]}, "convergence_with_the_basis": [{"distance_Å": 0.45, "r²SCAN_eV": {"double_zeta": 3269.1, "triple_zeta": 3220.1, "quadruple_zeta": 3208.7}, "triple_over_quadruple_in_%": 0.4}, {"distance_Å": 0.9, "r²SCAN_eV": {"double_zeta": 281.1, "triple_zeta": 277.2, "quadruple_zeta": 276.8}, "triple_over_quadruple_in_%": 0.2}, {"distance_Å": 1.4, "r²SCAN_eV": {"double_zeta": 29.16, "triple_zeta": 28.68, "quadruple_zeta": 28.59}, "triple_over_quadruple_in_%": 0.3}, {"distance_Å": 1.8, "r²SCAN_eV": {"double_zeta": 3.885, "triple_zeta": 3.741, "quadruple_zeta": 3.705}, "triple_over_quadruple_in_%": 1.0}], "against_VASP": {"about": "How close VASP's PAW files can come. These are other runs than those above: r²SCAN without spin and with Fermi smearing of 0.3 eV, for the pair and its atoms, so that both codes treat spin and occupations alike. The values are free energies. VASP had its PBE-made files, a cubic box of 11 Å and the stated cutoff. Its error is against PySCF with all electrons, and includes those of its frozen cores, its overlapping spheres, its cutoff and its box, and that of PySCF's basis. The box's reached 3.5% in tests with Cs, at 3 eV. VASP's error is given as a percentage only where the all-electron repulsion is over 3 eV. A null is a run that didn't converge or finish, as VASP's may not where its spheres overlap far.", "values": [{"distance_Å": 1.0, "all_electrons_eV": 170.5, "VASP_eV": {"Zn and I at 400 eV": 69.48, "Zn_sv_GW and I_sv_GW at 900 eV": 167.1}, "error_in_%": {"Zn and I at 400 eV": -59.3, "Zn_sv_GW and I_sv_GW at 900 eV": -2.0}}, {"distance_Å": 1.1, "all_electrons_eV": 107.0, "VASP_eV": {"Zn and I at 400 eV": 52.81, "Zn_sv_GW and I_sv_GW at 900 eV": 103.8}, "error_in_%": {"Zn and I at 400 eV": -50.7, "Zn_sv_GW and I_sv_GW at 900 eV": -3.1}}, {"distance_Å": 1.2, "all_electrons_eV": 68.62, "VASP_eV": {"Zn and I at 400 eV": 41.75, "Zn_sv_GW and I_sv_GW at 900 eV": 67.92}, "error_in_%": {"Zn and I at 400 eV": -39.2, "Zn_sv_GW and I_sv_GW at 900 eV": -1.0}}, {"distance_Å": 1.3, "all_electrons_eV": 44.62, "VASP_eV": {"Zn and I at 400 eV": 32.65, "Zn_sv_GW and I_sv_GW at 900 eV": 44.97}, "error_in_%": {"Zn and I at 400 eV": -26.8, "Zn_sv_GW and I_sv_GW at 900 eV": 0.8}}, {"distance_Å": 1.4, "all_electrons_eV": 29.13, "VASP_eV": {"Zn and I at 400 eV": 24.52, "Zn_sv_GW and I_sv_GW at 900 eV": 29.45}, "error_in_%": {"Zn and I at 400 eV": -15.8, "Zn_sv_GW and I_sv_GW at 900 eV": 1.1}}, {"distance_Å": 1.5, "all_electrons_eV": 18.88, "VASP_eV": {"Zn and I at 400 eV": 17.47, "Zn_sv_GW and I_sv_GW at 900 eV": 19.01}, "error_in_%": {"Zn and I at 400 eV": -7.5, "Zn_sv_GW and I_sv_GW at 900 eV": 0.7}}, {"distance_Å": 1.6, "all_electrons_eV": 12.0, "VASP_eV": {"Zn and I at 400 eV": 11.73, "Zn_sv_GW and I_sv_GW at 900 eV": 12.03}, "error_in_%": {"Zn and I at 400 eV": -2.3, "Zn_sv_GW and I_sv_GW at 900 eV": 0.2}}, {"distance_Å": 1.8, "all_electrons_eV": 4.228, "VASP_eV": {"Zn and I at 400 eV": 4.247, "Zn_sv_GW and I_sv_GW at 900 eV": 4.201}, "error_in_%": {"Zn and I at 400 eV": 0.5, "Zn_sv_GW and I_sv_GW at 900 eV": -0.6}}, {"distance_Å": 2.0, "all_electrons_eV": 0.756, "VASP_eV": {"Zn and I at 400 eV": 0.74, "Zn_sv_GW and I_sv_GW at 900 eV": 0.736}}, {"distance_Å": 2.2, "all_electrons_eV": -0.67, "VASP_eV": {"Zn and I at 400 eV": -0.684, "Zn_sv_GW and I_sv_GW at 900 eV": -0.68}}]}, "run_times": ["a free atom's levels in PySCF, in r²SCAN and then Hartree–Fock, to choose its frozen core, 2 runs (1 atoms): 3 to 10 s each on 16 vCPUs (AMD EPYC).", "all-electron runs of a free atom in PySCF: a search of its configurations in r²SCAN, and then LDA, PBE0, ωB97M-V, Hartree–Fock, MP2 and CCSD(T), 2 runs (1 atoms): 11 to 57 s each on 16 vCPUs (AMD EPYC).", "all-electron runs of the pair at each distance in PySCF: a search of its configurations in r²SCAN, and then LDA, PBE0, ωB97M-V, Hartree–Fock, MP2 and CCSD(T) (2 atoms): 3,179 s on 32 vCPUs (AMD EPYC).", "a search of the pair's configurations, in all-electron Hartree–Fock in PySCF (2 atoms): 405 s on 16 vCPUs (AMD EPYC).", "all-electron r²SCAN single points without spin in PySCF, of the pair and its atoms (2 atoms): 127 s on 16 vCPUs (Intel Xeon)."]}